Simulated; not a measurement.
{"formula": "IrCuSn2", "space_group": "P-3m1", "property": "relaxed structure and formation energy", "method": {"name": "r²SCAN", "program": "our DFT code", "known_error": "On alloys and other crystals with few anions or none in our tests, it missed measured formation enthalpies by 0.05 eV per atom and volumes by 1.5% on average. Its competing phases and elements may have used any of our builds. Put on one zero, their energies agreed within 0.13 meV per atom in nine of ten, but about one magnetic run in fifty ended in another state."}, "notes": ["A learned potential took the relaxation's first steps, and DFT finished it. No distortion of lower symmetry was looked for, except any that an order of spins or orbitals brings, so the crystal may be unstable against one.", "The values with spin–orbit coupling rest on a further run, with no atom moved. All the others leave it out. In our tests on six compounds, our DFT code and VASP differed by 0.01 eV per atom on average in the coupling's effect on the formation energy.", "The hull is built from a list of measured and predicted phases of these elements, in the same method. Most of those were relaxed by a learned potential and then loosely by DFT, which in a few left the potential's cell as it was.", "In our tests the cohesive energies of 22 transition metals missed by 0.4 eV per atom on average, and a compound carries its elements' errors in proportion.", "The states at the Fermi level are averaged over about 0.1 eV.", "The formation energy is relative to fcc Ir, fcc Cu and grey Sn.", "Our list of phases has no other structure of this formula, so none was compared.", "r²SCAN puts grey tin, the reference for Sn, about 0.1 eV per atom too far below white tin, the metal (against the real difference in Mehl et al., arXiv:2010.07168). So a metal's formation energy can be about 0.1 eV too high for each Sn atom, as our fit to measured intermetallics also finds, with a wide scatter. That changes its energy above the hull only where elemental Sn is a competing phase."], "values": {"formation_energy_eV_per_atom": -0.149, "energy_above_hull_meV_per_atom": 74, "cohesive_energy_eV_per_atom": 4.53, "band_gap_eV": 0.0, "states_at_fermi_level_per_eV_per_atom": 0.42, "unenhanced_sommerfeld_coefficient_mJ_per_K2_per_mol_of_atoms": 1.0, "density_g_per_cm3": 10.67, "volume_Å3_per_atom": 19.19, "magnetic_order": "none", "formation_energy_with_spin_orbit_eV_per_atom": -0.138, "band_gap_with_spin_orbit_eV": 0.0, "states_at_fermi_level_with_spin_orbit_per_eV_per_atom": 0.44, "dimensions_of_bonding": 3, "is_polar": false, "nearest_neighbours_Å": {"Ir–Cu": 2.62, "Ir–Sn": 2.69}, "neighbours": {"Ir": "2 Cu at 2.62 Å and 6 Sn at 2.69 Å", "Cu": "2 Ir at 2.62 Å and 6 Sn at 2.73 Å", "Sn": "3 Ir at 2.69 Å and 3 Cu at 2.73 Å"}, "shortest_distances_of_other_pairs_Å": {"Sn–Sn": 3.47}, "lowest_mixture_of_other_formulas": [{"formula": "IrSn2", "space_group": "Fm-3m", "share_of_atoms": 0.75, "formation_energy_eV_per_atom": -0.298, "structure_is_from": "the Materials Project"}, {"formula": "Cu", "share_of_atoms": 0.25}], "energy_above_that_mixture_meV_per_atom": 74}, "structure": {"cell": {"a": 4.113, "c": 5.24}, "sites": [["Ir", "1a", 0, 0, 0], ["Cu", "1b", 0, 0, 0.5], ["Sn", "2d", "1/3", "2/3", 0.2411]], "relaxed_in": "r²SCAN", "before_relaxation": {"source": "a calculated one from the Open Quantum Materials Database", "space_group": "P-3m1", "cell": {"a": 4.148, "c": 5.28}, "sites": [["Ir", "1a", 0, 0, 0], ["Cu", "1b", 0, 0, 0.5], ["Sn", "2d", "1/3", "2/3", 0.2416]]}}, "notes_on_the_results": {"notes": ["No lower state came from starting with parallel or opposed spins."]}, "run_times": {"relaxation_and_ground_state": ["The learned potential PET-MAD, first guess at the structure, which DFT may not use (4 atoms): 13 s on 4 vCPUs (AMD EPYC).", "Our DFT code, r²SCAN single point, 8 runs: from 6 s (4 atoms, 525 k-points, spin-polarised, light settings) to 14 s (8 atoms, 243 k-points, spin-polarised, light settings) on 4 vCPUs (AMD EPYC), summing to 62 s.", "Our DFT code, r²SCAN single point, 2 runs (8 atoms, 288 k-points, spin-polarised, light settings): 9 to 11 s each on 16 vCPUs (AMD EPYC).", "Our DFT code, r²SCAN relaxation (4 atoms, 486 k-points, 5 steps): 12 s on 4 vCPUs (AMD EPYC).", "Our DFT code, r²SCAN relaxation (4 atoms, 3,328 k-points, 4 steps): 17 s on 16 vCPUs (AMD EPYC).", "Our DFT code, r²SCAN single point with band energies (4 atoms, 800 k-points, bands at 330 k-points): 16 s on 4 vCPUs (AMD EPYC).", "Our DFT code, r²SCAN single point with density of states (4 atoms, 2,112 k-points): 21 s on 4 vCPUs (AMD EPYC).", "Our DFT code, r²SCAN+SOC single point with density of states (4 atoms, 2,112 k-points): 20 s on 16 vCPUs (AMD EPYC).", "Together these used 23 vCPU-minutes."]}}